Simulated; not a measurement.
{"material": "amorphous SiO₂/largely crystalline HfO₂ with an oxide layer of 75% Dy and 25% La", "family": "dipole layers between amorphous silica and largely crystalline hafnia", "design": {"dopant": "La", "codopant": "Dy", "share": 75}, "added_cations_1e14_per_cm2": {"Dy": 5.44, "La": 1.81}, "method": "Learned potentials made this structure. NEP89 quenched the two films, and PET-MAD relaxed them, and then, with every mass set to 25 u, melted the middle of the stack at 5000 K, held it at 3200 K for 4.5 ps, cooled it to 1400 K in 9 ps and then to 100 K, and relaxed it. r²SCAN in our DFT code at 500 eV (PAW, Γ point, dipole correction) then relaxed it for up to 12 steps, towards 0.12 eV/Å. Atoms tagged 0 stayed where the potentials put them, and those tagged 2 moved as one body. The undoped stacks' and crystalline oxides' values were calculated beforehand in our DFT code, with the same PAW files. A threshold shift is the vacuum step of a blank, which is the same stack with a layer of HfO₂, less this stack's. The learned potential is poor for open 4f shells, so it melted Y in place of Dy, and only the DFT relaxation tells the two apart. There Dy is trivalent, with its 4f electrons held in the core, so their levels are left out of the gap.", "check_against_measurements": "This method missed its check: for six elements, differences between mean shifts were 0.32 V off, where 0.25 was allowed and predicting no change gives 0.44. That supports a large change's direction, and not its size. The other quantities are unchecked. Measured with Dy alone, in other stacks: about −0.25 V from a 1 nm cap, of which an unknown share reached the interface (Van Elshocht et al., Journal of Vacuum Science and Technology B 27, 209, 2009).", "limits": "There is no silicon channel, gate metal or fixed charge, and the layer was put at the interface by hand. The potentials have no explicit long-range electrostatics. PET-MAD's energies favour large dipoles more than r²SCAN's do, so it probably exaggerates differences between layers. The slab's free faces can set its gap. The melt's height is fixed by an assumed volume for each oxide, which the added thickness mostly repeats.", "note": "This is one small glass. Its step scatters from glass to glass by 0.6 to 1.2 V, depending on the layer, so only the mean of many is a prediction. A state's shares are as our DFT code divides it among the atoms, and another division would give other shares.", "caution": "Some of these results are doubtful; see the notes after them.", "zero_of_the_shifts": "The blank only adds HfO₂ to HfO₂, which should shift nothing, yet its vacuum step lies 0.26 ± 0.05 V from that of the stack with no layer, for an unknown cause. So the zero of these shifts is unsure by about that much, and those from the blank were mostly more negative than the measured ones.", "threshold_shift_of_all_cells_V": {"mean": -0.403, "standard_error": 0.076, "cells": 128, "mean_from_the_stack_with_no_layer": -0.138}, "r2SCAN": {"vacuum_step_hafnia_less_silica_eV": -3.172, "slab_gap_eV": 2.685, "highest_filled_state_shares": {"O": 0.95, "Si": 0.05, "Hf": 0.0, "La": 0.0, "Dy": 0.01}, "lowest_empty_state_shares": {"O": 0.39, "Si": 0.0, "Hf": 0.61, "La": 0.0, "Dy": 0.0}, "threshold_shift_V": 1.248, "largest_force_left_eV_per_angstrom": 0.099, "dopants": {"Dy": {"effective_coordination_number": 4.83, "oxygen_bond_angstrom": 2.24, "share_of_its_oxygens_on_Si": 0.56, "share_of_its_oxygens_on_Hf": 0.52}, "La": {"effective_coordination_number": 5.08, "oxygen_bond_angstrom": 2.391, "share_of_its_oxygens_on_Si": 0.67, "share_of_its_oxygens_on_Hf": 0.33}}, "Si_O_Si_bridges": 39, "oxygens_on_one_Si": 18, "O_O_bonds": 0}, "structure_from_the_learned_potentials": {"cell_angstrom": [10.5, 10.5, 29.0], "elements": "O O O O O Si O Si O O O O Si O Si O Si O Si O O O O Si O Si Si Si O Si O O O Si O Si Si O Si Si O O Si O O Si O Si O O O O O O O Si Si O O O O Si O O O O O O Si O O Si O O O O Hf O Hf Hf Hf Hf O O O O O O O Hf O O O O O O Hf O Hf Hf O O O O O O Hf O O O O Hf O Hf O O O Hf O Hf O O O O Hf O O O O O Hf Hf Hf O O Hf Hf O O Hf O Hf Hf Hf La Dy La O O Dy Dy Dy Dy O O O O Dy O O O O O O", "tags": "11101000101010011001111111101001000111111101001000110011101000000100001011211122222121222121112122121111212211212121222222112212221211111211211211111111111111111111", "positions_angstrom": [[4.393, 1.53, 10.348], [2.555, 7.782, 9.826], [0.222, 0.788, 11.294], [7.817, 4.798, 7.847], [10.401, 6.032, 12.132], [1.522, 1.25, 6.096], [5.402, 3.393, 7.59], [4.64, 0.647, 6.227], [7.535, 0.128, 18.029], [2.52, 8.545, 5.276], [4.011, 4.503, 9.634], [1.077, 5.396, 6.576], [4.626, 0.238, 9.326], [9.558, 6.74, 7.808], [8.636, 4.002, 6.69], [9.308, 1.138, 9.173], [3.012, 7.664, 11.397], [3.071, 0.876, 5.982], [10.462, 2.067, 8.449], [4.38, 8.38, 11.899], [9.463, 2.46, 16.4], [7.763, 6.874, 9.604], [4.314, 1.409, 13.103], [9.545, 4.827, 11.477], [9.665, 1.11, 14.117], [1.868, 0.047, 16.862], [8.15, 0.877, 13.382], [1.106, 8.886, 5.993], [8.113, 4.685, 12.225], [4.436, 5.568, 5.595], [0.708, 10.421, 5.533], [0.816, 2.77, 9.627], [4.964, 9.688, 5.593], [10.241, 6.297, 6.388], [1.336, 2.779, 5.49], [10.49, 1.992, 15.19], [4.441, 5.086, 11.077], [8.901, 9.39, 10.743], [3.87, 2.138, 11.727], [9.193, 0.458, 10.665], [3.115, 5.984, 11.578], [9.459, 4.907, 9.871], [2.011, 4.146, 6.123], [2.252, 2.387, 11.832], [1.316, 8.785, 7.62], [4.153, 4.334, 8.074], [4.425, 3.686, 11.993], [5.995, 3.208, 6.065], [0.04, 7.7, 5.61], [4.352, 5.691, 7.215], [5.246, 2.145, 16.059], [0.443, 3.429, 14.654], [7.597, 3.036, 5.96], [9.241, 5.176, 5.721], [3.074, 10.19, 9.187], [0.79, 2.305, 11.158], [7.332, 5.532, 13.381], [9.753, 3.099, 7.431], [5.7, 9.723, 9.874], [5.626, 4.54, 5.2], [3.855, 8.33, 7.515], [4.02, 8.399, 5.885], [4.667, 7.1, 5.149], [5.421, 1.825, 5.461], [1.115, 1.322, 7.641], [8.259, 1.226, 11.763], [2.792, 3.655, 7.476], [5.012, 0.698, 7.811], [2.661, 8.774, 8.537], [3.067, 4.83, 5.081], [5.704, 5.974, 11.125], [8.626, 5.834, 8.776], [2.199, 3.091, 19.472], [7.252, 7.872, 18.748], [2.208, 1.971, 23.918], [0.659, 7.747, 18.321], [0.603, 7.677, 16.072], [4.353, 7.946, 18.787], [7.458, 8.368, 23.491], [2.206, 5.782, 22.396], [0.457, 8.37, 23.494], [0.458, 3.118, 23.493], [7.458, 6.895, 22.103], [5.757, 5.522, 20.269], [0.457, 9.62, 21.909], [9.272, 0.27, 20.199], [0.458, 1.647, 22.103], [5.708, 7.224, 23.917], [0.458, 4.37, 21.911], [2.556, 6.842, 18.726], [9.205, 9.662, 23.864], [0.627, 10.419, 17.985], [2.277, 8.324, 20.119], [9.191, 7.087, 16.739], [9.206, 1.971, 23.917], [9.197, 3.012, 19.512], [3.958, 8.368, 23.494], [7.456, 1.646, 22.103], [3.742, 9.726, 19.768], [5.707, 5.782, 22.395], [2.508, 6.711, 16.752], [5.66, 10.365, 20.098], [5.723, 2.999, 19.572], [0.681, 6.024, 15.053], [2.207, 7.222, 23.919], [9.222, 5.472, 20.341], [5.706, 0.533, 22.393], [9.207, 7.222, 23.919], [9.911, 8.53, 14.739], [2.163, 5.526, 20.231], [3.955, 4.368, 21.912], [7.585, 9.567, 19.773], [7.457, 9.619, 21.907], [9.206, 6.747, 18.708], [3.955, 9.618, 21.91], [2.014, 9.281, 15.852], [2.205, 9.663, 23.867], [2.206, 0.533, 22.394], [0.458, 6.896, 22.104], [9.207, 0.534, 22.392], [5.707, 1.972, 23.918], [5.706, 4.414, 23.869], [7.588, 5.262, 18.284], [9.315, 8.305, 20.01], [7.457, 3.118, 23.494], [3.957, 1.646, 22.104], [3.301, 0.08, 17.745], [3.957, 6.895, 22.107], [7.455, 4.369, 21.91], [2.204, 4.413, 23.87], [7.42, 4.053, 19.863], [9.208, 5.783, 22.394], [5.846, 6.507, 18.379], [8.249, 5.713, 14.717], [5.796, 6.538, 16.413], [3.975, 3.974, 19.803], [0.496, 4.112, 19.787], [9.207, 4.412, 23.867], [2.139, 0.307, 20.308], [5.313, 2.858, 14.254], [5.708, 9.664, 23.866], [0.553, 9.363, 19.82], [4.045, 5.794, 15.747], [3.957, 3.118, 23.495], [10.075, 8.338, 12.468], [3.82, 8.987, 13.971], [1.783, 4.874, 13.381], [3.592, 4.093, 14.853], [10.456, 3.496, 11.903], [6.564, 8.02, 10.897], [9.333, 1.3, 18.184], [7.632, 8.065, 15.013], [5.52, 0.315, 16.899], [1.299, 1.261, 15.915], [3.593, 6.921, 14.288], [1.92, 8.272, 12.439], [4.057, 5.265, 18.243], [9.641, 4.768, 15.99], [7.252, 7.156, 13.009], [0.108, 5.136, 18.138], [5.525, 9.342, 15.364], [7.083, 1.914, 13.993], [7.854, 9.8, 13.565], [6.028, 4.75, 13.943]]}, "structure_after_r2SCAN": {"cell_angstrom": [10.5, 10.5, 29.0], "elements": "O O O O O Si O Si O O O O Si O Si O Si O Si O O O O Si O Si Si Si O Si O O O Si O Si Si O Si Si O O Si O O Si O Si O O O O O O O Si Si O O O O Si O O O O O O Si O O Si O O O O Hf O Hf Hf Hf Hf O O O O O O O Hf O O O O O O Hf O Hf Hf O O O O O O Hf O O O O Hf O Hf O O O Hf O Hf O O O O Hf O O O O O Hf Hf Hf O O Hf Hf O O Hf O Hf Hf Hf La Dy La O O Dy Dy Dy Dy O O O O Dy O O O O O O", "tags": "11101000101010011001111111101001000111111101001000110011101000000100001011211122222121222121112122121111212211212121222222112212221211111211211211111111111111111111", "positions_angstrom": [[4.378, 1.567, 10.328], [2.543, 7.765, 9.812], [0.209, 0.822, 11.308], [7.817, 4.798, 7.847], [10.415, 6.081, 12.076], [1.522, 1.25, 6.096], [5.402, 3.393, 7.59], [4.64, 0.647, 6.227], [7.682, 0.127, 17.876], [2.52, 8.545, 5.276], [4.056, 4.542, 9.637], [1.077, 5.396, 6.576], [4.636, 0.261, 9.322], [9.558, 6.74, 7.808], [8.636, 4.002, 6.69], [9.3, 1.158, 9.178], [3.043, 7.703, 11.368], [3.071, 0.876, 5.982], [10.462, 2.067, 8.449], [4.407, 8.457, 11.806], [9.496, 2.576, 16.334], [7.774, 6.884, 9.601], [4.338, 1.444, 13.086], [9.548, 4.861, 11.461], [9.723, 1.25, 14.058], [1.988, 0.117, 16.741], [8.19, 1.01, 13.375], [1.106, 8.886, 5.993], [8.119, 4.754, 12.224], [4.436, 5.568, 5.595], [0.708, 10.421, 5.533], [0.817, 2.778, 9.626], [4.964, 9.688, 5.593], [10.241, 6.297, 6.388], [1.336, 2.779, 5.49], [10.542, 2.113, 15.141], [4.505, 5.126, 11.067], [8.851, 9.452, 10.782], [3.879, 2.175, 11.707], [9.17, 0.515, 10.672], [3.187, 6.033, 11.564], [9.456, 4.903, 9.861], [2.011, 4.146, 6.123], [2.261, 2.43, 11.835], [1.316, 8.785, 7.62], [4.153, 4.334, 8.074], [4.466, 3.715, 11.989], [5.995, 3.208, 6.065], [0.04, 7.7, 5.61], [4.352, 5.691, 7.215], [5.25, 2.265, 15.981], [0.517, 3.542, 14.629], [7.597, 3.036, 5.96], [9.241, 5.176, 5.721], [3.095, 10.172, 9.22], [0.792, 2.338, 11.159], [7.348, 5.653, 13.347], [9.753, 3.099, 7.431], [5.756, 9.808, 9.887], [5.626, 4.54, 5.2], [3.855, 8.33, 7.515], [4.02, 8.399, 5.885], [4.667, 7.1, 5.149], [5.421, 1.825, 5.461], [1.115, 1.322, 7.641], [8.259, 1.326, 11.753], [2.792, 3.655, 7.476], [5.012, 0.698, 7.811], [2.661, 8.774, 8.537], [3.067, 4.83, 5.081], [5.774, 6.004, 11.184], [8.626, 5.834, 8.776], [2.348, 3.102, 19.303], [7.385, 7.864, 18.7], [2.353, 1.919, 23.775], [0.801, 7.744, 18.224], [0.714, 7.778, 15.973], [4.515, 7.958, 18.678], [7.603, 8.317, 23.348], [2.352, 5.73, 22.253], [0.603, 8.318, 23.351], [0.603, 3.066, 23.35], [7.603, 6.844, 21.96], [5.908, 5.492, 20.137], [0.602, 9.568, 21.766], [9.41, 0.276, 20.064], [0.604, 1.595, 21.961], [5.854, 7.172, 23.774], [0.603, 4.318, 21.768], [2.713, 6.842, 18.569], [9.351, 9.611, 23.722], [0.76, 10.388, 17.858], [2.436, 8.32, 19.974], [9.304, 7.177, 16.667], [9.352, 1.919, 23.774], [9.349, 3.004, 19.368], [4.104, 8.317, 23.352], [7.602, 1.594, 21.96], [3.897, 9.721, 19.62], [5.852, 5.73, 22.252], [2.693, 6.817, 16.604], [5.808, 10.376, 19.991], [5.862, 2.998, 19.394], [0.744, 6.133, 14.976], [2.352, 7.17, 23.777], [9.354, 5.455, 20.212], [5.852, 0.481, 22.25], [9.353, 7.17, 23.776], [9.984, 8.642, 14.7], [2.323, 5.514, 20.099], [4.101, 4.316, 21.769], [7.727, 9.587, 19.634], [7.602, 9.568, 21.765], [9.341, 6.774, 18.608], [4.101, 9.567, 21.767], [2.131, 9.396, 15.683], [2.35, 9.612, 23.725], [2.352, 0.482, 22.251], [0.603, 6.845, 21.962], [9.353, 0.482, 22.249], [5.852, 1.921, 23.775], [5.852, 4.362, 23.727], [7.734, 5.267, 18.13], [9.459, 8.322, 19.902], [7.602, 3.066, 23.351], [4.103, 1.594, 21.962], [3.42, 0.132, 17.617], [4.102, 6.843, 21.964], [7.6, 4.317, 21.768], [2.35, 4.361, 23.728], [7.565, 4.044, 19.698], [9.353, 5.731, 22.252], [5.994, 6.522, 18.234], [8.282, 5.815, 14.674], [5.964, 6.712, 16.297], [4.122, 3.978, 19.633], [0.644, 4.108, 19.629], [9.352, 4.36, 23.724], [2.282, 0.287, 20.176], [5.331, 2.964, 14.176], [5.853, 9.612, 23.724], [0.707, 9.342, 19.681], [4.241, 5.928, 15.532], [4.103, 3.066, 23.352], [10.126, 8.4, 12.421], [3.914, 9.175, 13.849], [1.807, 4.948, 13.297], [3.625, 4.217, 14.752], [10.462, 3.534, 11.904], [6.608, 8.085, 10.858], [9.49, 1.287, 18.031], [7.692, 8.17, 14.99], [5.632, 0.426, 16.79], [1.336, 1.368, 15.894], [3.737, 7.088, 14.157], [1.958, 8.312, 12.414], [4.214, 5.296, 18.104], [9.699, 4.877, 15.921], [7.315, 7.282, 12.982], [0.255, 5.171, 18.021], [5.584, 9.468, 15.285], [7.135, 2.078, 13.969], [7.898, 9.95, 13.635], [6.014, 4.921, 13.954]]}, "notes_on_the_results": {"known_limit": "Where our DFT code holds a lanthanide's 4f shell in the core, it uses pslibrary's PAW files with an added f projector. That projector was set by agreement with VASP, so a repeat in VASP isn't wholly independent. "}, "run_times": ["melt and quench of 2 cells with the learned potential PET-MAD, 64 runs (164 atoms): 2,496 to 7,906 s each on 4 vCPUs (AMD EPYC, Intel Xeon).", "r²SCAN relaxation in our DFT code, 128 runs (164 atoms): 144 to 1,318 s each on 16 vCPUs (AMD EPYC, Intel Xeon).", "HSE06 single point in our DFT code, 4 runs (164 atoms): 440 to 667 s each on 16 vCPUs (AMD EPYC)."]}